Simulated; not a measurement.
{"formula": "Rh2GaAl", "space_group": "P4/mmm", "property": "electric field gradients and quadrupole couplings", "method": {"name": "r²SCAN", "program": "dft", "known_error": "In our tests on 74 crystals, 83 quadrupole couplings of various elements lay typically 10% from the measured ones, and within 25% four times in five, though small ones can be far off."}, "notes": ["The gradients are for atoms at rest. Vzz is the tensor's principal value of largest size. A coupling is the size of eQVzz/h, for the isotope's tabulated quadrupole moment Q (Stone, IAEA, INDC(NDS)-0833, 2021)."], "caution": "Some of these results are doubtful; see the notes after them.", "structure": {"cell": {"a": 2.991, "c": 5.972}, "sites": [["Rh", "2g", 0, 0, 0.2511], ["Ga", "1c", 0.5, 0.5, 0], ["Al", "1d", 0.5, 0.5, 0.5]], "relaxed_in": "r²SCAN", "starting_structure": "a calculated one from the Alexandria database"}, "values": {"sites": {"Rh": {"Vzz_1e21_V_per_m2": -0.27, "asymmetry": 0.0}, "Ga": {"Vzz_1e21_V_per_m2": -0.83, "asymmetry": 0.0, "isotope": "69Ga", "quadrupole_coupling_size_MHz": 3.44, "highest_NQR_line_MHz": 1.72}, "Al": {"Vzz_1e21_V_per_m2": 0.31, "asymmetry": 0.0, "Vzz_axis": "along c", "isotope": "27Al", "quadrupole_coupling_size_MHz": 1.11, "highest_NQR_line_MHz": 0.333}}}, "ground_state": {"method": "r²SCAN", "program": "dft", "energy_above_hull_meV_per_atom": 0, "magnetic_order": "none"}, "notes_on_the_results": {"notes": ["By Löwdin's projections, Al's p orbital along the axis of Vzz holds 0.70 electrons, and the two across it 0.72 each on average. These counts move charge from anions to cations, so they compare only between sites with like neighbours, and to about 0.03 electron. In our tests an imbalance of under 0.2 electron followed the gradient poorly.", "At Rh and Ga, a coarser mesh of k-points may change the gradient by up to a quarter, or by 0.04 × 10²¹ V/m² where it is small."]}, "run_times": {"this_property": ["r²SCAN single point with electric field gradients (4 atoms, 18,772 k-points): 12 s on 16 vCPUs (AMD EPYC).", "r²SCAN single point with electric field gradients (4 atoms, 7,200 k-points): 18 s on 4 vCPUs (AMD EPYC).", "r²SCAN single point (4 atoms, 3,872 k-points): 14 s on 4 vCPUs (AMD EPYC).", "Together these used 5.3 vCPU-minutes."]}}